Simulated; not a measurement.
{"step": "CH4* → CH3* + H*", "face": "Ru(10-11)", "about": "Part of a network of reactions for the thermal atomic layer deposition of Ru on itself. The slab was cut from the crystal at rev-vdW-DF2's lattice (a = 2.711, c = 4.276 Å), and is 6.5 Å thick, with its lowest 50% of atoms held. In rev-vdW-DF2 its surface energy is 10% above that of the lowest face that was tried, (0001). In rev-vdW-DF2's tests of this slab with Cl, CO and an adatom, a finer k-mesh than the energies' moved an energy of adsorption by up to 0.02 eV (1.0%), a wider cell (where the site was the same) by 0.008 eV (0.4%), and more held layers by 0.09 eV (4.8%), where the percentages are of those energies' mean size.", "method": "Plane-wave PAW DFT in our DFT code. rev-vdW-DF2 made the structures and vibrations, from starts that learned potentials proposed, and r²SCAN+rVV10, optB88-vdW and RPBE are single points on those structures. optB88-vdW is close kin to rev-vdW-DF2, so their agreement shows little, and RPBE has no dispersion, so it binds large fragments too weakly. A star marks what is adsorbed. Each fragment is alone in its cell on a clean face, where a film that grows is crowded and rough. Energies are electronic, with no zero-point energy unless they say so. The slab is Ru56, with its lowest 28 atoms held, in a cell of 0.93 nm² by 22.5 Å, with a dipole correction. Its k-mesh is 2×2 shifted for structures and 3×3 for energies, which are extrapolated from a Gaussian smearing of 0.2 eV. Each energy had a search for lower electronic states. rev-vdW-DF2's also tested for a magnet, and the other methods have spin only where it found one. Wavenumbers are with the slab held still, so by the reduced mass the stretch of a bond to one of its atoms is too low, by up to about half where that atom is much the lighter. Reactants and products are each at their lowest found, and apart, from runs that aren't among those timed here. Free molecules and solids were relaxed in rev-vdW-DF2 too, in cells and meshes of their own, and each method has one cutoff for them and the slab. Atoms count as bonded within 1.22 times the sum of their covalent radii plus 0.1 Å, and hollows of different stacking aren't told apart.", "search": "The learned potential PET-MAD began 18 scans and 40 guesses with the bonds half made, and refined the lowest, which it also tried at 24 other places. Another learned potential climbed from 32 copies of the lowest tops. DFT tried 3 of the lowest paths, and a lower one may exist. Moves between sites and conformers are taken to be faster than the step. One calculator jumped between all these structures, which is the likely cause of any warning on its trajectory's energy.", "known_errors": ["Against 15 barriers of small molecules on Ru, Rh, Ir and NiAl, derived from measurements (three are those of functionals that match molecular beams, one of them RPBE), the mean absolute error was 0.41 eV (46% of the mean size) in rev-vdW-DF2, 0.50 (55%) in r²SCAN+rVV10, 0.35 (39%) in optB88-vdW and 0.16 (18%) in RPBE. On average rev-vdW-DF2 put the 7 from the gas 0.56 eV (77%) too low, the 5 splittings on the surface 0.29 eV (31%) too low and the 3 recombinations 0.28 eV (22%) too high. In rev-vdW-DF2, 29 differences between them of over 0.2 eV (0.87 on average) were 58% off, and 86% had the right sign. So rev-vdW-DF2 missed our pass mark (0.2 eV and 25%, with differences under 50% off and 85% right in sign). RPBE met it. Trends between faces are barely tested. No measured case had a halogen, a precursor or a large ligand, or was on Mo or a silicide.", "A random 162 steps were searched again on PET-MAD alone, about three times as hard and from another seed. In rev-vdW-DF2 its top was over 0.1 eV lower (about 14% of a typical barrier) in 24, and that much higher in 11. Only 10 of the lower ones were converged saddles that lead to the products, and those were at most 0.5 eV lower.", "As a test of the program alone, VASP made r²SCAN+rVV10 single points on the same structures for 1099 steps of smaller fragments without spin. Its barriers differed from our DFT code's by a mean 0.004 eV (0.6% of their mean size), and by at most 0.03."], "outcome": "The top is a saddle that was converged on DFT's forces, with a negative curvature along its mode. DFT relaxations from its two sides gave the structures before and after it. Those could stop at 0.05 eV/Å, so either may be a shelf and no true minimum.", "top_above_the_reactants_eV": {"rev-vdW-DF2": 0.56, "r²SCAN+rVV10": 0.58, "optB88-vdW": 0.63, "RPBE": 0.73, "range": "0.17 eV, 27% of their mean size (0.07 eV without RPBE)"}, "top_above_the_free_molecule_eV": {"rev-vdW-DF2": 0.38, "r²SCAN+rVV10": 0.31, "optB88-vdW": 0.42, "RPBE": 0.89, "range": "0.58 eV, 116% of their mean size (0.11 eV without RPBE)", "signs": "agree"}, "reaction_energy_eV": {"rev-vdW-DF2": -0.69, "r²SCAN+rVV10": -0.84, "optB88-vdW": -0.49, "RPBE": -0.28, "range": "0.56 eV, 97% of their mean size (0.35 eV without RPBE)", "signs": "agree"}, "rates": {"about": "By transition-state theory, at kT/h over the highest in free energy of the top and the two sides, with no tunnelling, diffusion or count of equivalent paths. Where two fragments meet, a constant is per site, and is to be multiplied by both coverages. The adsorbate's atoms vibrate harmonically on a rigid slab, with imaginary modes and those under 50 cm⁻¹ raised to that, which understates the entropy of what is loosely bound.", "°C": [200, 300, 400], "forward": {"rev-vdW-DF2_zero_point_change_to_the_top_eV": -0.12, "rev-vdW-DF2_prefactor_over_the_top_at_300_°C_per_s": "3.4e+11", "log10_rate_constant_per_s": {"rev-vdW-DF2": [6.9, 7.7, 8.3], "r²SCAN+rVV10": [6.6, 7.5, 8.1], "optB88-vdW": [6.1, 7.1, 7.7], "RPBE": [5.1, 6.2, 7.0], "range": [1.8, 1.5, 1.3], "range_without_RPBE": [0.8, 0.6, 0.6]}}, "backward": {"rev-vdW-DF2_zero_point_change_to_the_top_eV": 0.04, "rev-vdW-DF2_prefactor_over_the_top_at_300_°C_per_s": "1.3e+14", "log10_rate_constant_per_s": {"rev-vdW-DF2": [0.4, 2.9, 4.6], "r²SCAN+rVV10": [-1.5, 1.3, 3.3], "optB88-vdW": [1.7, 4.0, 5.5], "RPBE": [3.0, 5.0, 6.4], "range": [4.5, 3.7, 3.1], "range_without_RPBE": [3.2, 2.7, 2.2]}}, "from_the_gas": {"about": "Of an ideal gas that is trapped at every collision, and then either leaves or takes this step, on 15 sites a nm².", "collisions_per_site_and_s_at_10_Pa": [20000.0, 18000.0, 17000.0], "log10_chance_per_collision": {"rev-vdW-DF2": [-4.6, -4.0, -3.5], "r²SCAN+rVV10": [-3.9, -3.4, -3.0], "optB88-vdW": [-5.1, -4.4, -3.8], "RPBE": [-10.1, -8.5, -7.3], "range": [6.2, 5.1, 4.3], "range_without_RPBE": [1.2, 1.0, 0.8]}}}, "in_rev-vdW-DF2": {"apart": {"CH4*": "no bond to the slab", "CH3*": "C to 3 Ru", "H*": "H to 3 Ru"}, "along_the_path": {"before": {"eV_against_the_top_on_the_structures_mesh": -0.56, "parting_C1–H4_Å": 1.12, "bonded": "no bond to the slab"}, "top": {"eV_against_the_top_on_the_structures_mesh": 0.0, "parting_C1–H4_Å": 1.54, "bonded": "C to 1 Ru; H to 1 Ru"}, "after": {"eV_against_the_top_on_the_structures_mesh": -1.15, "parting_C1–H4_Å": 3.71, "bonded": "C to 3 Ru; H to 2 Ru"}}, "at_the_top": {"bonds_to_the_slab_Å": {"C1–Ru(s)": [2.26], "H4–Ru(s)": [1.71]}, "own_bonds_Å": {"C1–H2": 1.1, "C1–H3": 1.1, "C1–H5": 1.1}, "bader_charge_e": -0.14, "bader_charges_e": {"C1": -0.2, "H2": 0.04, "H3": 0.03, "H4": -0.04, "H5": 0.03}, "work_function_eV": {"clean": 5.2, "with_it": 4.88}, "d_band_centre_of_the_bonded_atoms_when_clean_eV": -1.37, "largest_move_of_a_slab_atom_Å": 0.12, "wavenumbers_cm-1": "912i 58 95 133 320 387 763 840 1164 1384 1397 1675 2942 3029 3048", "structure_Å": "C1 0.00 0.00 2.36; H2 -1.09 0.00 2.48; H3 0.43 -0.90 2.82; H4 1.06 0.00 1.24; H5 0.43 0.90 2.81; Ru(s) -0.22 0.00 0.11"}}, "notes": ["In RPBE the reactant lies above the free molecule at this structure, so that method's rates here mean little.", "No barrier was sought between the gas and its adsorbed state."], "run_times": ["a search for a fragment's poses with the learned potential PET-MAD (61 atoms): 153 s on 16 vCPUs (Intel Xeon).", "a search for a step's saddles with the learned potential PET-MAD (61 atoms): 381 s on 16 vCPUs (Intel Xeon).", "rev-vdW-DF2 search for a saddle and its ends in our DFT code, with the learned potential PET-MAD choosing the steps (61 atoms): 1,400 s on 16 vCPUs (Intel Xeon).", "rev-vdW-DF2 relaxation of a slab in our DFT code (56 atoms): 27 s on 16 vCPUs (AMD EPYC).", "rev-vdW-DF2 single point on a slab in our DFT code, with a search for lower electronic states, 3 runs (56 to 61 atoms): 19 to 422 s each on 16 vCPUs (AMD EPYC, Intel Xeon).", "r²SCAN+rVV10 single point on a slab in our DFT code, with a search for lower electronic states, 2 runs (56 to 61 atoms): 134 to 256 s each on 16 vCPUs (AMD EPYC, Intel Xeon).", "optB88-vdW single point on a slab in our DFT code, with a search for lower electronic states, 2 runs (56 to 61 atoms): 45 to 94 s each on 16 vCPUs (AMD EPYC, Intel Xeon).", "RPBE single point on a slab in our DFT code, with a search for lower electronic states, 2 runs (56 to 61 atoms): 36 to 65 s each on 16 vCPUs (AMD EPYC, Intel Xeon).", "searches for saddles and their ends with a learned potential, and not DFT (61 atoms): 19 s on one shared H100.", "rev-vdW-DF2 force constants of an adsorbate by finite differences in our DFT code (61 atoms): 470 s on 16 vCPUs (Intel Xeon)."]}